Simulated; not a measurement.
{"formula": "Tl6SeI4", "space_group": "P4/mnc", "property": "relaxed structure and ground state", "method": {"name": "BEEF-vdW", "program": "VASP 6.6.1", "in_general": "The crystal is relaxed with density functional theory in VASP, a plane-wave PAW code, using BEEF-vdW, a nonlocal van der Waals functional that was trained on molecules, solids and surfaces, with spin. DFT starts from a learned potential's guess (PET-MAD or PET-OMat) where that lies near the starting structure, and from the starting structure too where the guess goes far. A few collinear magnetic orders are tried wherever a moment survives, and the relaxation keeps the starting symmetry unless such an order lowers it. All this is at 0 K, for perfectly ordered crystals, without zero-point energy, spin–orbit coupling or a Hubbard U. VASP gives the energies, forces and stresses, and our own optimiser moves the atoms and the cell, with the stress corrected for the finite cutoff.", "caveats": ["Spin–orbit coupling, which is left out, may narrow this gap. In our tests on 202 insulators with thallium, pooled over methods from PBE and r²SCAN to hybrids and G₀W₀, it took 0.15 eV off the gap in the median, and up to 1.0."]}, "structure": {"cell": {"a": 9.772, "c": 10.183}, "sites": [["Tl", "4e", 0, 0, 0.2983], ["Tl", "8h", 0.0963, 0.3057, 0], ["Se", "2a", 0, 0, 0], ["I", "8g", 0.1734, 0.6734, 0.25]], "relaxed_in": "BEEF-vdW", "starting_structure": "a measured one from the Crystallography Open Database", "before_relaxation": {"space_group": "P4/mnc", "cell": {"a": 9.178, "c": 9.675}, "sites": [["Tl", "4e", 0, 0, 0.3054], ["Tl", "8h", 0.1095, 0.317, 0], ["Se", "2a", 0, 0, 0], ["I", "8g", 0.163, 0.663, 0.25]]}}, "values": {"volume_Å3_per_atom": 44.2, "density_g_per_cm3": 6.19, "formation_energy_eV_per_atom": -0.659, "band_gap_eV": 1.93, "least_direct_gap_eV": 1.93, "magnetic_order": "none"}, "measured": ["Measured at an unlisted temperature: a = 9.178 Å and c = 9.675 Å (Johnsen et al., Journal of the American Chemical Society, 2011; COD 4106340). The relaxed volume is 19.3% larger. In the measured cell, the relaxed fractional coordinates put every atom within 0.16 Å of its measured place. One Tl atom's nearest Se in the measured crystal lies at 2.95 Å, and in the relaxed one those two lie 3.04 Å apart. Either the calculation or the measurement may be at fault, since published coordinates are often much less sure than the cell."], "notes_on_the_results": {"notes": ["Relaxed Tl₆SeI₄: space group P4/mnc, 22 atoms in the primitive cell, 44.20 Å³ per atom, 6.19 g/cm³", "Neighbours: Tl1 has 1 Se at 3.04 Å and 4 I at 3.65 Å. Tl2 has 1 Se at 3.13 Å and 4 I (2 at 3.64 and 2 at 3.67 Å). Se has 6 Tl (2 at 3.04 and 4 at 3.13 Å). I has 6 Tl (2 at 3.64, 2 at 3.65 and 2 at 3.67 Å).", "Formation energy: −0.659 eV per atom, from hcp Tl (space group P6_3/mmc), trigonal Se (space group P3_121) and solid I₂ (space group Cmce).", "Magnetism: no moments survive from a start with parallel spins.", "Band gap (BEEF-vdW): 1.93 eV, direct, at Γ. Spin–orbit coupling, which is left out, may narrow this gap. In our tests on 202 insulators with thallium, pooled over methods from PBE and r²SCAN to hybrids and G₀W₀, it took 0.15 eV off the gap in the median, and up to 1.0."]}, "run_times": {"this_calculation": ["VASP, BEEF-vdW single point (22 atoms, 8 k-points, spin-polarised, light settings): 2.9 min on 32 vCPUs (AMD EPYC).", "The learned potential PET-OMat, finite-difference Hessian to precondition DFT's relaxation, 2 runs (22 atoms): 12 s each on 4 vCPUs (AMD EPYC).", "VASP, BEEF-vdW relaxation, 2 runs (22 atoms): 9.7 min (3×3×3 k-mesh, 4 steps) and 10 min (8 k-points, 5 steps) on 32 vCPUs (AMD EPYC).", "VASP, BEEF-vdW single point with band energies (22 atoms, 3×3×3 k-mesh, bands at 33 k-points): 7.7 min on 32 vCPUs (AMD EPYC).", "Together these used 16 vCPU-hours."]}}